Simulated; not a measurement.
{"property": "core-level binding energies and their shifts (XPS)", "surface": "amorphous Si₃N₄ with 4.3 NH₂ and 4.3 NH per nm²", "species": "aniline (aniline), adsorbed whole. No atom of it is within bonding distance of the surface. It donates 2 hydrogen bonds and accepts 1 hydrogen bond.", "structure_from": "r²SCAN+rVV10 in our DFT code relaxed it, after a search with a learned potential. It's the lowest structure found in which the adsorbate stays whole, and its reactions, which may lead lower, weren't searched for. In that functional it lies at -0.89 eV from the clean slab and the free adsorbate.", "series": ["Core levels after adsorption of ammonia and the primary amines, RNH2, on amorphous Si₃N₄ with 4.3 NH₂ and 4.3 NH per nm², changing the group R", "Core levels after adsorption of substituted benzenes on amorphous Si₃N₄ with 4.3 NH₂ and 4.3 NH per nm², changing the substituent", "Core levels after adsorption of aniline on NHx-ended silicon nitride, changing its form and face"], "slab": "The slab was cut from a glass that learned NEP potentials quenched from the melt, and that r²SCAN+rVV10 relaxed to zero stress. Its lower part is held, and the cut bonds there are capped with H. The learned PET-MAD-S 1.6 annealed both the glass and the slab's top, and r²SCAN+rVV10 then chose among several forms. Here its cell has 31 Si, 47 N, 35 H and 6 C in all, on 1.16 nm², which makes 0.86 of the added species per nm². This is one patch of 1.2 nm² of one glass, whose sites differ from each other and from other patches'. Its top has tetrahedra that share an edge, which may be unusually reactive. The clean face is metastable, as a rearranged form of a slab of 105 atoms lies about 2.9 eV lower in r²SCAN+rVV10.", "definition": "A binding energy is the energy that takes one electron out of that atom's core shell, with the other electrons relaxed and the nuclei held, as in the main line of an X-ray photoelectron spectrum (XPS). It counts from the clean face's vacuum level, with the substrate's own lines held where they are on the clean face, as spectra are aligned in practice. A measured spectrum counts from the sample's Fermi level, and so lies several eV lower, so it's the distances between the lines here, the substrate's included, that compare with one. A shift is this line less the other, so that a positive one is a higher binding energy. Its initial-state part is the change in the depth of the shell's Kohn–Sham level without a hole, and its final-state part is the rest, which is negative where the hole is better screened. Satellites, multiplets and vibrations are left out.", "method": "Plane-wave PAW DFT in VASP 6.6.1, in r²SCAN, HSE06 and PBEsol, all on that one structure, with a cutoff of 450 eV, real-space projectors, Gaussian smearing of 0.05 eV, the Γ point, and the Coulomb kernel cut off across the vacuum. The PAW files are Si_GW, N_GW, H and C. Each energy is the difference of two self-consistent total energies, with and without the hole (ΔSCF). The hole is spherical and has no spin, and the rest of the core is frozen. The runs have no spin. The electron leaves the slab. Our own classical correction turns the thin slab, with a hole in every cell, into a thick solid with one hole. It treats the hole as a charge in a layered dielectric (after Komsa and Pasquarello, Phys. Rev. Lett. 110, 095505, 2013), whose permittivity is the slab's own answer to a field in r²SCAN. With a hole the bands' fillings are held, with few or no empty bands, so VASP's warnings of too few bands and of their order are expected. The energy is minimised until a step gains under 3 meV, or for at most 16 steps (twice, if those still gain over 30), in PBEsol from the ground state's orbitals, and then in each other functional from the last one's. That aims at the state which grows out of the ground state, though where the hole pulls an empty level down, electrons can drift into it. Charges are Bader's, from critic2, and count the hole's own. They're only a rough guide to a shift, since a hole makes its atom's basin swell, and the border between two atoms of one element moves easily. So a species' gain of Bader electrons overstates what the hole draws from the slab, most of all where its atom is bonded to the surface. A bond here is a distance within about 0.4 Å of the sum of two covalent radii.", "scale": "The calculation gives only differences, so each functional is made to match one measured line of each element, which no shift depends on: N 1s at 405.52 eV in NH3 gas (as given by Jana and Herbert, 2023); C 1s at 290.84 eV in CH4 gas (as given by Wang and Chong, 2025); Si 2p3/2 at 107.1 eV in SiH4 gas (our estimate from the 107.3 eV that Ozaki et al., 2016 give for Si 2p, which we take for the doublet's centre).", "known_errors": "Our lab check was on OH, water and small molecules on oxides, half of them on TiO₂. r²SCAN missed 14 measured shifts between two lines of one element in one sample by 0.30 eV on average, or 11% of their mean size (HSE06 by 0.31 eV and PBEsol by 0.29 eV), and by 1.1 at most, and had the right sign in 14 of the 14 of 0.2 eV or more. It missed 4 distances between lines of unlike elements by 0.34 eV on average, or 0.16% (HSE06 by 0.26 eV and PBEsol by 0.53 eV), and by 0.5 at most. That met our own marks. It had no case like this one, with such a species on this sort of substrate, so these values' errors may be larger. On the molecules by which we chose the PAW files, r²SCAN's shifts differed on average from those of all-electron PySCF, whose whole core relaxes, by 0.04 eV for N (1%; 8 molecules; 0.02 eV in the final-state part alone), 0.05 eV for C (1%; 10 molecules; 0.03 eV in the final-state part alone) and 0.18 eV for Si (7%; 6 molecules; 0.11 eV in the final-state part alone). In tests on a few insulators and semiconductors, a line moved by 0.03 eV on average and 0.16 at most with the holes twice as far apart, at the same coverage (21 holes, in PBEsol); by 0.03 eV on average and 0.10 at most with a thicker slab (9 holes, in PBEsol); by 0.01 eV on average and 0.08 at most with a finer k-mesh (15 holes, in PBEsol); by 0.03 eV on average and 0.13 at most with a cutoff of 600 eV and exact projectors (9 holes, in r²SCAN). Between our thin slabs of one compound, the distance of the substrate's own lines from each other varies by up to about 0.4 eV (0.7 in SrTiO₃). No shift of a surface species from a free molecule was checked against measurements, and such a one also has the error of the face's vacuum level. The lines are for this coverage, and include the field of the species in the other cells. In three PBEsol tests outside metals, a quarter of the coverage moved a line by 0.14 to 0.37 eV, or 14 to 27% of the species' change to the vacuum level. A line also depends on its structure: bonds 0.02 Å shorter moved one molecule's Hf 4f by 0.22 eV.", "substrate": {"about": "Its own lines are of a hole on one atom near the clean slab's middle, which is only 5 Å under its outermost atoms, moved by their initial-state shifts to the mean of that element's atoms there.", "binding_energy_eV": {"Si 2p3/2": {"r²SCAN": 105.23, "HSE06": 105.27, "PBEsol": 105.11}, "N 1s": {"r²SCAN": 401.02, "HSE06": 401.07, "PBEsol": 401.17}}, "standard_deviation_of_those_atoms'_levels_in_r²SCAN_eV": {"Si": 0.29, "N": 0.36}, "electronic_permittivity_in_the_slab's_middle_in_r²SCAN": 4.1, "change_of_the_vacuum_level_from_the_clean_face's_in_r²SCAN_eV": 0.49}, "lines": [{"line": "N 1s", "atom": "N1", "which_is": "N in aniline (which has no bond to the surface), bonded to 2 H and C", "atoms_like_it_with_itself": 1, "bond_lengths_ang": {"H": [1.02, 1.02], "C": [1.39]}, "hydrogen_bonds": ["accepted from N, 2.17 Å from the H", "donated to N, 2.20 Å from the H", "donated to N, 2.06 Å from the H"], "height_over_the_clean_face's_outermost_heavy_atom_ang": 0.5, "binding_energy_eV": {"r²SCAN": 402.83, "HSE06": 402.84, "PBEsol": 402.82}, "shifts": [{"from": "the substrate's own line", "eV": {"r²SCAN": 1.81, "HSE06": 1.77, "PBEsol": 1.65}, "initial-state_part_in_r²SCAN_eV": 1.08, "final-state_part_in_r²SCAN_eV": 0.73}, {"from": "free aniline's N bonded to 2 H and C", "eV": {"r²SCAN": -2.45, "HSE06": -2.43, "PBEsol": -2.49}, "initial-state_part_in_r²SCAN_eV": -0.98, "final-state_part_in_r²SCAN_eV": -1.47}], "in_r²SCAN": {"bader_charge_without_and_with_the_hole_e": [-1.34, -1.32], "species'_gain_of_bader_electrons_with_the_hole": 0.14, "correction_for_the_hole's_images_already_included_eV": 2.7}}, {"line": "C 1s", "atom": "C2", "which_is": "C in aniline (which has no bond to the surface), bonded to N and 2 C", "atoms_like_it_with_itself": 1, "bond_lengths_ang": {"N": [1.39], "C": [1.4, 1.4]}, "height_over_the_clean_face's_outermost_heavy_atom_ang": 1.2, "binding_energy_eV": {"r²SCAN": 289.89, "HSE06": 289.99, "PBEsol": 289.91}, "shifts": [{"from": "free aniline's C bonded to N and 2 C", "eV": {"r²SCAN": -1.45, "HSE06": -1.42, "PBEsol": -1.49}, "initial-state_part_in_r²SCAN_eV": -0.4, "final-state_part_in_r²SCAN_eV": -1.05}], "in_r²SCAN": {"bader_charge_without_and_with_the_hole_e": [0.47, -0.82], "species'_gain_of_bader_electrons_with_the_hole": 0.1, "correction_for_the_hole's_images_already_included_eV": 2.85}}, {"line": "C 1s", "atom": "C3", "which_is": "C in aniline (which has no bond to the surface), bonded to H and 2 C", "atoms_like_it_with_itself": 5, "bond_lengths_ang": {"H": [1.08], "C": [1.39, 1.4]}, "height_over_the_clean_face's_outermost_heavy_atom_ang": 1.9, "binding_energy_eV": {"r²SCAN": 288.59, "HSE06": 288.65, "PBEsol": 288.64}, "shifts": [{"from": "free aniline's C bonded to H and 2 C (the one at 289.86 eV in r²SCAN, 1.39 and 1.40 Å from its heavy neighbours)", "eV": {"r²SCAN": -1.28, "HSE06": -1.26, "PBEsol": -1.32}, "initial-state_part_in_r²SCAN_eV": -0.28, "final-state_part_in_r²SCAN_eV": -1.0}], "in_r²SCAN": {"bader_charge_without_and_with_the_hole_e": [-0.13, -1.27], "species'_gain_of_bader_electrons_with_the_hole": 0.09, "range_of_the_like_atoms'_initial-state_shifts_from_this_one_eV": [-0.11, 0.17], "correction_for_the_hole's_images_already_included_eV": 2.88}}], "agreement_of_the_functionals": {"shifts_whose_sign_they_agree_on": 4, "shifts_whose_sign_they_disagree_on": 0, "their_mean_span": "0.09 eV, or 5% of the shifts' mean size"}, "clean_face's_top_atoms'_binding_energies_in_r²SCAN_eV": ["N bonded to 2 H and Si, 1.0 Å deep: 402.50", "N bonded to H and 2 Si, 2.2 Å deep: 401.38", "N bonded to 3 Si, 3.2 Å deep: 400.43", "N bonded to 3 Si, 3.0 Å deep: 401.13"], "structure": {"about": "In Å, with z along the outward normal. The atoms with lines are numbered, and the rest of the species and the slab's nearest atoms follow.", "cell_ang": [[10.728, 0.0, 0.0], [0.593, 10.854, 0.0], [0.0, 0.0, 22.0]], "atoms": ["N1 0.00 0.00 0.00", "C2 -1.02 -0.63 0.69", "C3 -0.80 -1.84 1.36", "C -2.30 -0.05 0.77", "C -3.32 -0.69 1.46", "C -3.10 -1.90 2.11", "C -1.83 -2.46 2.06", "H -0.34 0.49 -0.82", "H 0.73 -0.65 -0.31", "H -2.48 0.90 0.29", "H -4.31 -0.23 1.50", "H -3.90 -2.39 2.65", "H -1.63 -3.40 2.57", "H 0.18 -2.29 1.32", "N 1.81 -1.98 -1.45", "H -2.14 -0.15 -1.70", "H 1.59 1.48 -0.06", "H -0.69 2.65 -0.87", "N -1.84 0.48 -2.43", "H 1.96 -2.72 -0.77", "H -2.27 -2.78 -0.49", "N -3.00 2.94 -1.47", "H -3.87 2.95 -0.98", "N 1.28 1.45 -3.03", "N -0.19 3.34 -1.41", "Si 0.84 -2.19 -2.91", "N 2.36 1.99 -0.49", "H -2.34 3.64 -1.19", "H 0.66 3.54 -0.90", "N -0.83 -1.89 -2.95", "Si -2.75 1.88 -2.80", "Si -1.37 -0.42 -3.82", "Si 3.09 -1.39 -2.49", "Si 0.24 2.88 -3.04", "Si 2.81 1.51 -2.08", "H -4.09 -1.66 -1.84", "N -2.76 -3.14 -1.30"]}, "run_times": ["the ground state of a slab in VASP, in PBEsol and then r²SCAN and then HSE06, with its answer to a field (119 atoms): 687 s on 16 vCPUs (AMD EPYC).", "a core hole of a slab in VASP, in PBEsol and then r²SCAN and then HSE06, 3 runs (119 atoms): 481 to 546 s each on 16 vCPUs (AMD EPYC, Intel Xeon)."]}